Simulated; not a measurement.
{"formula": "Zr6AlSb2", "space_group": "P-62m", "property": "orbital make-up of the electronic states", "method": {"name": "r²SCAN, with Löwdin's projections of the states", "program": "our DFT code", "known_error": "In our tests on 61 crystals, our DFT code and VASP agreed within 0.05 eV on a centre and 1 point on a share nine times in ten, but another choice of orbitals often changes a share by 10 to 60% of itself, and typically moves a centre by 0.1 eV, or by 0.3 for an early metal's d and 0.7 for a metal's p."}, "notes": ["Our DFT code projects the states on free atoms' orbitals, made orthogonal by Löwdin's method, and our own script averages over energy, so counts and shares are approximate.", "A shell's centre is the mean energy of the middle 80% of its filled states, over all its element's atoms, and its marks are the means around their 10% and 90% points. Its count includes its share of the bonds, so a formally empty shell has one too.", "Energies are from the Fermi level, and states are counted down to −17 eV. A shell may have gaps between its marks, so its centre is a mean and needn't be a level. Weight in a distant band can pull a mark far out, and the centre too.", "Densities of states are of both spins, and are converged to about 5%, except beside narrow peaks and in dips. Those at the Fermi level are averaged over about 0.1 eV, so beside a steep edge they take in its tail.", "The rest of the states lies in shells that aren't named, such as most elements' outer s, or in no orbital, as between the atoms. Most metals' empty p shells aren't projected on, so their neighbours' counts and shares take in part of that weight.", "These states are calculated without spin–orbit coupling, which would split Sb 5p."], "values": {"filled_shells": {"Zr 4d": {"electrons_per_atom": 3.1, "centre_eV": -1.56, "lower_mark_eV": -4.5, "upper_mark_eV": -0.4}, "Al 3p": {"electrons_per_atom": 2.4, "centre_eV": -1.88, "lower_mark_eV": -3.6, "upper_mark_eV": -0.8}, "Sb 5s": {"electrons_per_atom": 1.5, "centre_eV": -10.2, "lower_mark_eV": -10.7, "upper_mark_eV": -8.6}, "Sb 5p": {"electrons_per_atom": 3.7, "centre_eV": -3.55, "lower_mark_eV": -4.8, "upper_mark_eV": -1.8}}, "states_at_the_fermi_level_per_eV_per_atom": 0.3, "mean_states_per_eV_per_atom_in_ranges_from_the_fermi_level": {"−1.5 to 0 eV": 1.0, "−0.3 to 0 eV": 0.41, "0 to 0.3 eV": 0.29, "0 to 1.5 eV": 0.7}, "shares_at_the_fermi_level_percent": {"Zr 4d": 88, "Sb 5p": 4, "Al 3p": 3, "the rest": 5}, "states_at_the_fermi_level_per_eV_per_atom_of_its_element": {"Zr 4d": 0.4, "Al 3p": 0.071, "Sb 5s": 0.001, "Sb 5p": 0.06}}, "structure": {"cell": {"a": 7.624, "c": 3.986}, "sites": [["Zr", "3f", 0.4017, 0, 0], ["Zr", "3g", 0.7558, 0, 0.5], ["Al", "1a", 0, 0, 0], ["Sb", "2d", "1/3", "2/3", 0.5]], "relaxed_in": "r²SCAN", "starting_structure": "a calculated one from the Alexandria database"}, "ground_state": {"method": "r²SCAN", "program": "our DFT code", "energy_above_hull_meV_per_atom": 0, "magnetic_order": "none"}, "notes_on_the_results": {"notes": ["Within 1.5 eV of the Fermi level the density of states, per eV and atom and averaged over about 0.1 eV, is highest (1.82) at −0.70 eV. It stays above half of that from −1.23 to −0.43 eV. Within 1.5 eV of the Fermi level it is lowest (0.17) at −1.40 eV."]}, "run_times": {"this_property": ["Our DFT code, r²SCAN single point with density of states (9 atoms, 324 k-points, 1,700-point k-mesh for the density of states): 25 s on 16 vCPUs (AMD EPYC)."]}}